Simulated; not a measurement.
{"property": "binding of a point defect to a dislocation", "host": "GaAs", "host_structure": "zinc-blende", "dislocation": "30° Shockley partial", "burgers_vector": "1/6⟨112⟩, 2.31 Å long", "line": "⟨110⟩", "glide_plane": "{111}", "core": "As core", "form": "glide set, with its core atoms paired along the line", "defect": "Ga in place of As", "series": ["Substitutes for As, and its vacancy, at the 30° Shockley partial (As core) in GaAs, by defect", "Ga in place of As at the dislocations of GaAs, by dislocation"], "definition": "The defect's energy in the perfect crystal less that at its best place found at the core, each over the same cell without it, so that a positive value means attraction. The defect is defined by the atoms added and removed, and may take any shape. The main value has the Fermi level at the middle of each method's own gap, and on each side the charge that HSE06 makes stable there, among those found. The cores' own bands keep their filling.", "cell": "A periodic cell of 576 atoms, 16.0 Å long along the line, has two straight dislocations of opposite sign, joined by a ribbon of intrinsic stacking fault. Each lies 19 Å from the nearest other, and the cell was strained to cancel its mean stress, except along the line. The two cores are chemically unlike, and can carry opposite charges, which shifts each one's electrostatic potential. One dislocation takes the defect.", "method": "Plane-wave PAW DFT in our DFT code, at 0 K, with no vibrations or spin–orbit coupling. Every run has a cutoff of 330 eV (the middle of its fade, and below the program's default for many elements), with our DFT code's larger frozen core for As, and Gaussian smearing of 0.01 eV. r²SCAN relaxed the structures, at its own lattice. The values in HSE06 and a dielectric-dependent r²SCAN hybrid (8.6% exact exchange, which is 1/ε∞ in r²SCAN) are single points on those. Each supercell's energy follows our DFT code's search for lower electronic states, magnetic ones included. The reference is a perfect supercell of 576 atoms with the same length along the line. Forces are under 0.02 eV/Å, at the k-point (¼, ¼, ¼). Charged cells have Kumagai and Oba's correction, with r²SCAN's static permittivity (a mean of 13.7), and the two cells are aligned by the potential at the atoms farthest from the cores. A charge counts only where our own test finds its carriers bound to the defect, and not spread through the cell or along a core. A carrier that only a hybrid's own relaxation would trap is missed.", "search": "At the core the learned potential PET-MAD made 62 relaxations, from unlike sites and from random leaps. At each charge of the main search another learned potential relaxed 41 starts. DFT relaxed 19 structures: the lowest of those and some sites picked for their strain or bonding, and at other charges its own lowest and some with a bond opened. The perfect crystal was searched likewise, with 15 in DFT.", "known_errors": "This kind of calculation missed its small check against measurements. In Si, r²SCAN binds neutral O 44% and neutral B 90% more strongly than measured, and neutral Au 53% more weakly, though measurements average over sites. A weaker check of sites, mostly against images of nitride alloys, passed with 9 of 10: in eight cases in GaN, AlN and diamond (four from one experiment) r²SCAN puts the solute on the observed side of the core, as its size alone would, and in GaN it picks the dislocation that gathers more Al, but not the one that gathers more Mg. Binding energies in other hosts, and the charge levels, are unchecked. In 15 repeats, a cell with 1.8 times the atoms changed r²SCAN's binding by 0.025 eV (3%) on average, and by up to 0.08 eV (20%) for a charged dopant in GaAs. In 5, a longer line changed it by 0.016 eV (1%) on average. In 29 random cases, two searches from different seeds, one twice as wide and neither with exchanges of atoms, gave main values within 0.05 eV in 25. For a vacancy and an interstitial in SiC they differed by 0.6 and 0.7 eV (19 and 66%). In 6 cases the energy at some charge differed by over 0.1 eV, so the other charges and the levels are less sure. On 67 bindings in 14 semiconductors, r²SCAN in VASP differed by 0.024 eV (2%) on average, and at most by 0.18 eV (43%), for Cu in InP. That leaves out five in which VASP ended in another spin state, and those in which it gave no value. In 58 tests of r²SCAN, PBEsol and RPBE on small cells, these settings gave forces within 0.5% of those at 600 eV with the default cores.", "doubts": ["A charged defect's binding here includes the electrostatic potential of a charged line, which depends on the distance to the other core, and in a real crystal on its screening."], "charge": {"at_the_core": -1, "in_the_perfect_crystal": -1}, "binding_energy_eV": {"r²SCAN": 1.21, "HSE06": 1.26, "dielectric-dependent r²SCAN hybrid": 1.25}, "agreement": "All find attraction. They span 0.05 eV, or 4% of their mean size.", "by_charge": {"+2": {"r²SCAN at the core": "leaves holes in a band", "r²SCAN in the perfect crystal": "4 Ga at 2.40–2.53 Å, 0.0 μB, and metastable, as freeing carriers to a band gains 0.10 eV"}, "+1": {"r²SCAN at the core": "not calculated", "r²SCAN in the perfect crystal": "4 Ga at 2.42–2.57 Å, 1.0 μB"}, "0": {"r²SCAN at the core": "3 Ga + 1 As at 2.42–2.72 Å, 0.0 μB", "r²SCAN in the perfect crystal": "4 Ga at 2.40–2.49 Å, 0.0 μB", "binding_eV": {"r²SCAN": 1.25, "HSE06": 1.39}}, "−1": {"r²SCAN at the core": "3 Ga + 1 As at 2.38–2.56 Å, 1.0 μB", "r²SCAN in the perfect crystal": "4 Ga at 2.38–2.52 Å, 1.0 μB", "binding_eV": {"r²SCAN": 1.21, "HSE06": 1.26}}, "−2": {"r²SCAN at the core": "3 Ga + 1 As at 2.34–2.60 Å, 0.0 μB", "r²SCAN in the perfect crystal": "4 Ga at 2.36 Å, 0.0 μB", "binding_eV": {"r²SCAN": 1.21, "HSE06": 1.27}}, "−3": {"r²SCAN at the core": "3 Ga + 1 As at 2.34–2.62 Å, 1.0 μB, but not stable while the clean core is neutral, so the core itself may hold these carriers", "r²SCAN in the perfect crystal": "not calculated"}}, "charge_levels": {"about": "Transitions between the charges that count, in eV above the perfect crystal's valence edge, so with no shallow, hydrogen-like ones. HSE06 has only the charges that r²SCAN makes stable in or near its gap, at the core or in the crystal. The core's are given only within the window in which the clean core stays neutral, as judged by the clean array's bands and by opening a bond to trap two carriers.", "r²SCAN": {"crystal's_gap": 0.96, "in_the_perfect_crystal": {"+1/0": 0.05, "0/−1": 0.21, "−1/−2": 0.52}, "window": [0.1, 0.65], "at_the_core": {"0/−1": 0.25, "−1/−2": 0.52}, "binding_eV_with_the_Fermi_level_at_the_window's_ends": [1.25, 1.21]}, "HSE06": {"crystal's_gap": 1.36, "in_the_perfect_crystal": {"+1/0": 0.13, "0/−1": 0.33, "−1/−2": 0.73}, "window": [0.12, 0.93], "at_the_core": {"0/−1": 0.46, "−1/−2": 0.72}, "binding_eV_with_the_Fermi_level_at_the_window's_ends": [1.37, 1.27]}}, "by_place": {"about": "r²SCAN's binding at each unlike place that it relaxed, with the charge 0 there and in the perfect crystal.", "columns": ["x from the core's middle (Å)", "y", "the clean site's volume (% over the crystal's)", "nearest atoms", "binding (eV)"], "rows": [[-0.2, -1.1, 5.3, "3 Ga + 1 As at 2.42–2.72 Å", 1.25], [-0.2, -1.1, 4.6, "3 Ga + 1 As at 2.41–2.65 Å", 1.2], [-1.9, 2.4, 6.4, "4 Ga at 2.44–2.62 Å", 0.84], [1.1, -4.2, -4.8, "4 Ga at 2.37–2.50 Å", 0.18], [9.7, 9.1, 0.1, "4 Ga at 2.38–2.53 Å", 0.06, "between the dislocations"]]}, "structures_in_r²SCAN": {"about": "Of the main states. Atoms are given in Å from the guest, with z along the line, and at the core y normal to {111}. The crystal's nearest neighbours are 2.45 Å apart. A Löwdin charge depends on its basis, and suits only a comparison of the two places.", "clean_core": {"period_ang": 8.02, "in_8.02_ang_of_line": {"rings_of_3_4_5_or_7_atoms": {"5": 3}, "atoms_without_their_four_usual_neighbours": {"As bonded to 1 As and 3 Ga": 2}}, "shortest_and_longest_bonds_ang": {"Ga–As": [2.4, 2.56], "As–As": [2.53, 2.53]}, "least_and_greatest_bond_angle_deg": [91, 124]}, "at_the_core": {"ang_from_the_core's_middle": 1.0, "side": "the extra half-plane's (compressed)", "clean_site's_Voronoi_volume_percent_over_the_crystal's": 5.3, "clean_site's_neighbours": {"As": 1, "Ga": 3}, "electron's_potential_energy_at_the_clean_site_over_the_far_atoms'_eV": -0.57, "nearest_atoms": "3 Ga + 1 As at 2.38–2.56 Å", "ang_off_its_site": 0.08, "host_atoms_that_moved_over_0.3_bonds": 0, "Lowdin_charge_e": -0.11, "moment_added_to_the_cell_muB": 1.0, "guest's_Hirshfeld_moment_muB": 0.17, "charge_correction_eV": 0.05, "atoms": ["Ga 0.00 0.00 0.00", "Ga 2.08 1.11 0.37", "Ga -0.10 -2.29 0.73", "Ga -2.00 1.05 1.16", "As 0.00 0.02 -2.56", "As -3.32 0.21 -0.82", "As 1.16 -3.23 -1.21", "Ga -2.15 1.05 -2.81", "As 3.36 0.22 -1.55", "Ga -0.02 -2.34 -3.12", "As 1.89 3.52 -0.02", "As 3.15 0.23 2.46", "As -2.35 -3.17 0.99", "Ga 2.04 1.01 -3.49", "As -1.77 3.49 1.60", "Ga -3.44 -2.26 -0.96", "As 1.05 -3.03 2.78", "Ga 3.38 -2.24 -1.41"]}, "in_the_perfect_crystal": {"nearest_atoms": "4 Ga at 2.38–2.52 Å", "ang_off_its_site": 0.07, "host_atoms_that_moved_over_0.3_bonds": 0, "Lowdin_charge_e": -0.25, "moment_added_to_the_cell_muB": 1.0, "guest's_Hirshfeld_moment_muB": 0.2, "charge_correction_eV": 0.05, "atoms": ["Ga 0.00 0.00 0.00", "Ga -1.19 0.84 1.88", "Ga 2.22 0.85 -0.11", "Ga -0.08 -2.38 -0.13", "Ga -1.19 0.81 -2.07", "As 1.10 -3.25 1.90", "As 3.44 0.04 1.91", "As -0.06 0.03 3.94", "As -1.18 3.28 -2.04", "As -1.20 3.30 1.99", "As -3.52 0.03 1.99", "As 3.48 0.03 -2.06", "As 2.32 3.31 -0.05", "As 1.13 -3.30 -2.07", "As -2.36 -3.30 -0.06", "As -3.51 0.00 -2.04", "As -0.01 0.00 -4.06"]}}, "run_times": ["r²SCAN relaxation of the host alone in the dipole's cell, with a search for lower electronic states, in our DFT code (576 atoms): 48 s on one H200.", "a search of a defect's sites and shapes, with the learned potential PET-MAD, 2 runs (576 atoms): 148 to 379 s each on 16 vCPUs (AMD EPYC, Intel Xeon).", "r²SCAN relaxation of the defect in the dipole's cell, with a search for lower electronic states, in our DFT code, 19 runs (576 atoms): 45 to 162 s each on one H100.", "relaxations with a learned potential, and not DFT, 10 runs (576 atoms): 5 to 11 s each on one shared H100.", "HSE06 single point of the defect in the dipole's cell, with a search for lower electronic states, in our DFT code, 4 runs (576 atoms): 97 to 111 s each on one H100.", "HSE06 single point of the host alone in the dipole's cell, with a search for lower electronic states, in our DFT code (576 atoms): 93 s on one H100.", "r²SCAN relaxation of carriers that the clean core traps, in the dipole's cell, with a search for lower electronic states, in our DFT code (576 atoms): 52 s on one H200.", "r²SCAN relaxation of carriers that the clean core traps, in the dipole's cell, with a search for lower electronic states, in our DFT code (576 atoms): 54 s on one H100.", "HSE06 single point of carriers that the clean core traps, in the dipole's cell, with a search for lower electronic states, in our DFT code (576 atoms): 89 s on one H200.", "dielectric-dependent r²SCAN hybrid single point of the defect in the dipole's cell, with a search for lower electronic states, in our DFT code (576 atoms): 127 s on one H100.", "dielectric-dependent r²SCAN hybrid single point of the host alone in the dipole's cell, with a search for lower electronic states, in our DFT code (576 atoms): 113 s on one H200.", "r²SCAN relaxation of the host alone in the perfect supercell, with a search for lower electronic states, in our DFT code (576 atoms): 41 s on one H100.", "r²SCAN relaxation of the defect in the perfect supercell, with a search for lower electronic states, in our DFT code, 9 runs (576 atoms): 51 to 236 s each on one H200.", "r²SCAN relaxation of the defect in the perfect supercell, with a search for lower electronic states, in our DFT code, 6 runs (576 atoms): 48 to 174 s each on one H100.", "HSE06 single point of the defect in the perfect supercell, with a search for lower electronic states, in our DFT code, 4 runs (576 atoms): 88 to 1,352 s each on one H200.", "HSE06 single point of the host alone in the perfect supercell, with a search for lower electronic states, in our DFT code (576 atoms): 87 s on one H200.", "HSE06 single point of the defect in the perfect supercell, with a search for lower electronic states, in our DFT code (576 atoms): 174 s on one H100.", "dielectric-dependent r²SCAN hybrid single point of the defect in the perfect supercell, with a search for lower electronic states, in our DFT code (576 atoms): 130 s on one H200.", "dielectric-dependent r²SCAN hybrid single point of the host alone in the perfect supercell, with a search for lower electronic states, in our DFT code (576 atoms): 114 s on one H200."]}